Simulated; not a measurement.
{"what": "the Si 2p and O 1s XPS lines at a defect", "defect": "a vacancy of N", "place": "3.7 Å into the amorphous Si₄O₅N₂ from interface 2, Si(001) under Si₄O₅N₂", "stack": "Si₄O₅N₂ on Si(001)", "series": ["XPS lines: the N vacancy in a stack of Si₄O₅N₂ on Si(001), by its depth at interface 2, Si(001) under Si₄O₅N₂"], "model": "The clean cell has 236 atoms and is 11.5 × 11.5 Å in the plane. It repeats 18 Å of Si and 11 Å of amorphous Si₄O₅N₂, with no vacuum. In the plane the Si has r²SCAN's lattice constant (a = 5.444 Å). The film is one small, fully bonded network of about 2.4 g/cm³, which stands in for the glass. The channel's atoms with one, two and three bonds to O or N number 4, 4 and 1 at interface 1, and 4, 5 and 3 at interface 2. The cell is one of 48 networks that were annealed by switching bonds under a model of springs, with six H atoms on chosen sorts of site. The learned potential PET-MAD relaxed the lowest, and r²SCAN chose among eight for a low energy, a clean gap, a small field in the channel and a usual density. The cell was aged until 47 anneals and pushes with PET-MAD proposed nothing that r²SCAN put 0.01 eV lower. r²SCAN then relaxed its atoms and its period. A real interface has many local structures, and this is only one.", "method": "XPS binding energies by ΔSCF in VASP 6.6.1, with plane waves to 420 eV and PAW potentials, in the screened hybrid HSE06, the meta-GGA r²SCAN and the GGA PBEsol, each self-consistent. A binding energy is the total energy with one core electron taken from one atom, less the ground state's, with the atoms held. The valence electrons relax about the hole. The hole is spherical and has no spin, and the other core electrons are frozen, so there are no multiplets, spin–orbit splittings, satellites or widths. The structures were relaxed beforehand in our DFT code's HSE06. The runs have the one k-point (¼, ¼, ¼). The electron leaves the cell, and the hole's periodic images are removed by this study's own solution of Komsa and Pasquarello's model, with the layers' calculated optical permittivities. That leaves a lone hole at its nearest interface, with the thick layer on each side going on for ever, and with any layer of under 8.5 Å between them as it is. No layer has free carriers. The defect has the lowest form that a search found near its site, from starts that were built by rule or proposed by learned potentials. It's named as it was built, and its bonds show what it became. Only a few of the added and near atoms have a hole. Most near ones were picked for a bond to an added atom or for the largest change of their potential in our DFT code, so they aren't typical. Each charge has the spin that a search for lower electronic states found in our DFT code, and keeps it with the hole. Of the charges that stayed at the defect, those given are up to three that HSE06 has lowest as the Fermi level crosses the gap of Si, with the one at its top, and the neutral one of a bare O vacancy. None under −4 was tried, and those over +4 only for some impurities and added protons. The defect's own images are removed by that model too, with static permittivities, and its cell is lined up with the clean stack at the far atoms. The PAW files are H, N, O and Si_GW. VASP's warning from BRMIX comes once, as a charged cell's run starts from neutral atoms' densities, and is harmless there. Where mixing didn't settle, a run went on by direct minimisation, and any error from FEXCP is that first try's.", "known_errors": "Against measurements, this study's HSE06 values (r²SCAN's at metals) were off on average by 0.32 eV (28.4%) in 55 shifts of atoms at interfaces or defects (with the right sign in 50 of the 51 of 0.3 eV or more), 0.33 eV (12.1%) in 16 shifts between layers (with the right sign in 16 of the 16 of 0.3 eV or more) and 0.42 eV (42% of a typical shift of 1 eV) in 38 lines counted from another element's or from a metal's Fermi level. Our marks are 25% with nine right signs in ten for each of the first two groups, and 0.5 eV for the third. By those, the first misses. Without GeO₂'s values, whose miss led us to change Ge's PAW file, the first group was 0.29 eV (26.6%) off, and the first misses. 49 more measured values have no calculated one. A measured peak's assignment to a bonding is itself often inferred, and some were measured on another shell, as Ga's and Ge's 3d. Of the shifts in the first two groups, Si's 36 were 0.20 eV (10.8%) off; O's 12 were 0.50 eV (32.1%) off. As a test of the frozen core, HSE06's shifts between gas molecules were set against all-electron ΔSCF in PySCF: Si 2p was, on average over 5 shifts, 0.26 eV (12%) too large; O 1s was, on average over 15 shifts, 0.02 eV (1%) off. In r²SCAN, a cell of twice the area moved six shifts in three clean stacks by up to 0.04 eV (4% of a shift of 1 eV), and a 4 × 4 mesh of k-points by up to 0.01. A shift between two layers includes this model's interface dipole. Its error can only be judged from the band offsets, which have the functional's own error too. Over this study's defects the size checks average 0.02, 0.03 and 0.07 eV at charges 0, ±1 and ±2 (about 9, 3 and 6% of the initial-state changes), though far-reaching forms have none. At ±3 and ±4, where few have one, the correction for the defect's images averages 0.4 eV (25%). No higher charge has one, so those are the least sure. ", "notes": ["With the defect in charge +1, a neighbouring O has moved into the vacant site; O195 lies 2.4 Å from its own site in the clean stack; O195 has moved onto the site of N138.", "A hole and its periodic images can pull an empty level under the filled ones, and the lowest state then has electrons in that level, which sudden photoemission need not put there. Where that happened or was likely, or the run didn't settle, the value is instead that of the state which direct minimisation reaches from the ground state's orbitals, with no empty bands, of which VASP warns. That is so in PBEsol for Si155 in charge +1."], "conventions": "A shift is positive where the binding energy is higher, and counts from a layer's mean line in the clean stack: Si 2p from that of the Si and O 1s from that of the amorphous Si₄O₅N₂. A mean line is that of the layer's regular inner atoms, with their mean initial state and the mean screening of up to three of them. A shift's initial-state part is that of the core's Kohn–Sham level in the ground state, and its final-state part is the rest, which comes from how the hole is screened. Each binding energy is calculated as a difference from the same line in a gas, and put on an absolute scale by the measured Si 2p at 107.3 eV in SiH₄ (as given in Ozaki, arXiv:1607.05544, 2016) and O 1s at 539.9 eV in H₂O (as given in Huang, J. Chem. Theory Comput., 20, 7990, 2024). A shift uses no measured value. The valence edge of Si is its bulk's, at the layer's middle in the clean stack, in each functional's own bands, and a crystal's includes spin–orbit coupling. Its distance from this cell's last filled level is our DFT code's, with r²SCAN's for PBEsol. A measurement from the Fermi level is higher by that level's height over the edge. An IAO charge is an atom's charge in our DFT code's intrinsic atomic orbitals, in HSE06, without the hole. Atoms keep their numbers in the clean stack. A depth counts from the plane that divides two layers, which an interface's own atoms can lie on either side of. Both interfaces are Si(001) under Si₄O₅N₂. Added atoms follow the last. A change is an atom's binding energy with the defect, less its own in the clean stack. Places in Å count from the defect's centre, with z across the layers. A size check is what a cell of twice the area, relaxed again, would add to a line's initial-state part, going by the potential at that atom in our DFT code's HSE06. The values don't include it.", "mean_lines_of_the_clean_stack": [{"line": "Si 2p", "layer": "Si", "inner_atoms": 81, "of_which_a_hole_counts_in_the_mean": 1, "shift_eV": "the zero", "Si 2p binding energy from the valence edge of Si, eV": {"HSE06": 99.16, "r²SCAN": 99.3, "PBEsol": 99.62}, "standard_deviation_of_their_initial_state_shifts_in_PBEsol_eV": 0.12, "slope_of_the_layer's_initial_state_shifts_along_z_in_PBEsol_eV_per_nm": 0.03, "part of the line that is screening by the other layers, in the continuum model, eV": 0.02}, {"line": "Si 2p", "layer": "amorphous Si₄O₅N₂", "inner_atoms": 14, "of_which_a_hole_counts_in_the_mean": 3, "shift_eV": {"HSE06": 3.64, "r²SCAN": 3.76, "PBEsol": 3.39}, "Si 2p binding energy from the valence edge of Si, eV": {"HSE06": 102.8, "r²SCAN": 103.06, "PBEsol": 103.01}, "standard_deviation_of_their_initial_state_shifts_in_PBEsol_eV": 0.24, "slope_of_the_layer's_initial_state_shifts_along_z_in_PBEsol_eV_per_nm": -0.26, "part of the line that is screening by the other layers, in the continuum model, eV": -0.2}, {"line": "O 1s", "layer": "amorphous Si₄O₅N₂", "inner_atoms": 17, "of_which_a_hole_counts_in_the_mean": 3, "shift_eV": "the zero", "O 1s binding energy from the valence edge of Si, eV": {"HSE06": 532.01, "r²SCAN": 532.35, "PBEsol": 532.5}, "standard_deviation_of_their_initial_state_shifts_in_PBEsol_eV": 0.14, "slope_of_the_layer's_initial_state_shifts_along_z_in_PBEsol_eV_per_nm": -0.26, "part of the line that is screening by the other layers, in the continuum model, eV": -0.19}], "the_same_atoms_in_the_clean_stack": [{"atom": "Si155", "place": "4.7 Å into the amorphous Si₄O₅N₂ from interface 2", "bonds_angstrom": {"O200": 1.61, "O209": 1.632, "O212": 1.647, "N138": 1.71}, "iao_charge": 1.78, "Si 2p shift, eV": {"HSE06": 4.04, "r²SCAN": 4.16, "PBEsol": 3.77}, "parts_of_PBEsol's_shift_eV": {"initial_state": 1.72, "final_state": 2.05}}, {"atom": "O195", "place": "2.2 Å into the amorphous Si₄O₅N₂ from interface 2", "bonds_angstrom": {"Si184": 1.605, "Si166": 1.606}, "bond_angles_degrees": [125], "iao_charge": -0.91, "O 1s shift, eV": {"HSE06": -0.51, "r²SCAN": -0.52, "PBEsol": -0.49}, "parts_of_PBEsol's_shift_eV": {"initial_state": -0.43, "final_state": -0.06}}, {"atom": "Si164", "place": "3.5 Å into the amorphous Si₄O₅N₂ from interface 2", "bonds_angstrom": {"O214": 1.611, "O229": 1.611, "O204": 1.625, "N138": 1.702}, "iao_charge": 1.75, "Si 2p shift, eV": {"HSE06": 3.54, "r²SCAN": 3.65, "PBEsol": 3.28}, "parts_of_PBEsol's_shift_eV": {"initial_state": 1.3, "final_state": 1.98}}], "with_the_defect": [{"charge": "+1", "net_spin_moment_mu_B": 0, "Fermi levels at which our DFT code's HSE06 has it lowest of the charges that stayed at the defect, in eV over the valence edge of Si where that layer comes nearest, in a gap of 1.13 eV": [0.0, 1.13], "place": "3.7 Å into the amorphous Si₄O₅N₂ from interface 2", "new_bonds_angstrom": {"Si155–O195": 1.78, "Si164–O195": 1.77, "Si166–Si184": 2.36}, "broken_bonds_angstrom": {"Si184–O195": 3.73}, "atoms_with_a_hole": [{"atom": "Si155", "which": "1.7 Å from the defect's centre", "place": "4.7 Å into the amorphous Si₄O₅N₂ from interface 2", "bonds_angstrom": {"O200": 1.59, "O209": 1.608, "O212": 1.617, "O195": 1.777}, "iao_charge": 1.83, "Si 2p shift, eV": {"HSE06": 5.81, "r²SCAN": 5.86, "PBEsol": 5.38}, "parts_of_PBEsol's_shift_eV": {"initial_state": 3.32, "final_state": 2.06}, "change_eV": {"HSE06": 1.77, "r²SCAN": 1.7, "PBEsol": 1.61}, "parts_of_PBEsol's_change_eV": {"initial_state": 1.6, "final_state": 0.01}, "size_check_eV": -0.01}, {"atom": "O195", "which": "0.2 Å from the defect's centre", "place": "3.6 Å into the amorphous Si₄O₅N₂ from interface 2", "bonds_angstrom": {"Si164": 1.774, "Si155": 1.777, "Si166": 1.8}, "bond_angles_degrees": [116, 116, 125], "iao_charge": -0.82, "O 1s shift, eV": {"HSE06": 2.82, "r²SCAN": 2.77, "PBEsol": 2.61}, "parts_of_PBEsol's_shift_eV": {"initial_state": 3.02, "final_state": -0.41}, "change_eV": {"HSE06": 3.33, "r²SCAN": 3.28, "PBEsol": 3.1}, "parts_of_PBEsol's_change_eV": {"initial_state": 3.45, "final_state": -0.35}, "size_check_eV": -0.02}, {"atom": "Si164", "which": "1.7 Å from the defect's centre", "place": "3.4 Å into the amorphous Si₄O₅N₂ from interface 2", "bonds_angstrom": {"O214": 1.586, "O229": 1.594, "O204": 1.6, "O195": 1.774}, "iao_charge": 1.8, "Si 2p shift, eV": {"HSE06": 5.28, "r²SCAN": 5.36, "PBEsol": 4.86}, "parts_of_PBEsol's_shift_eV": {"initial_state": 2.86, "final_state": 2.0}, "change_eV": {"HSE06": 1.74, "r²SCAN": 1.71, "PBEsol": 1.58}, "parts_of_PBEsol's_change_eV": {"initial_state": 1.57, "final_state": 0.01}, "size_check_eV": -0.02}], "near_atoms_angstrom": {"O195": [0.09, 0.03, 0.12], "Si164": [-1.5, -0.74, 0.31], "Si155": [0.15, 1.44, -0.95], "Si166": [1.51, -1.0, 0.54], "O204": [-1.45, -1.67, -0.99], "O212": [-0.34, 0.79, -2.35], "O229": [-2.55, 0.46, 0.37], "O209": [1.65, 1.96, -0.69], "O214": [-1.49, -1.54, 1.68], "O200": [-0.82, 2.58, -0.4], "O208": [0.91, -2.37, 1.13], "O194": [2.31, -1.44, -0.82], "Si173": [-1.41, -3.28, -1.39], "Si184": [3.35, -0.41, 1.89], "Si174": [-3.56, 1.52, 1.16], "Si159": [0.47, -3.92, 0.87], "Si171": [-0.95, 0.68, -3.91]}, "PBEsol's initial-state changes of the near atoms' lines, with no hole, eV": {"O195 1s": 3.45, "Si164 2p": 1.57, "Si155 2p": 1.6, "Si166 2p": 1.36, "O204 1s": 1.03, "O212 1s": 1.11, "O229 1s": 0.99, "O209 1s": 1.08, "O214 1s": 0.93, "O200 1s": 1.02, "O208 1s": 0.9, "O194 1s": 0.9, "Si173 2p": 0.62, "Si184 2p": 0.62, "Si174 2p": 0.66, "Si159 2p": 0.58, "Si171 2p": 0.68}}], "agreement_of_the_functionals_on_the_changes": {"margin": 0.1, "all methods": {"on_each_atom's_sign": {"agree": 3, "disagree": 0}, "on_each_pair's_order": {"agree": 2, "disagree": 0, "too_close_to_tell": 1}}, "r²SCAN against HSE06": {"on_each_atom's_sign": {"agree": 3, "disagree": 0}, "on_each_pair's_order": {"agree": 2, "disagree": 0, "too_close_to_tell": 1}, "mean_difference": -0.05, "mean_absolute_difference_as_percent_of_the_mean_size": 2.2, "mean_absolute_difference_in_changes_between_atoms_as_percent_of_their_mean_size": 2.5}, "PBEsol against HSE06": {"on_each_atom's_sign": {"agree": 3, "disagree": 0}, "on_each_pair's_order": {"agree": 2, "disagree": 0, "too_close_to_tell": 1}, "mean_difference": -0.183, "mean_absolute_difference_as_percent_of_the_mean_size": 8.0, "mean_absolute_difference_in_changes_between_atoms_as_percent_of_their_mean_size": 4.4}}, "median minutes for one hole on 32 CPUs, with each functional starting from the last one's orbitals": {"PBEsol": 2.9, "r²SCAN": 3.9, "HSE06": 15.8}, "run_times": ["single points of the ground state in VASP, in PBEsol, then r²SCAN, then HSE06, 2 runs (235 to 236 atoms): 1,782 to 1,931 s each on 32 vCPUs (AMD EPYC).", "single points with a core hole in VASP, in PBEsol, then r²SCAN, then HSE06, 13 runs (235 to 236 atoms): 923 to 1,903 s each on 32 vCPUs (AMD EPYC, Intel Xeon).", "single points with a core hole and no empty bands in VASP, from PBEsol's ground state, in PBEsol (235 atoms): 326 s on 32 vCPUs (Intel Xeon)."]}